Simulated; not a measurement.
{"material": "rutile TiO₂ with 1 W for Ti and 2 N for O in 16 formula units, in the lowest arrangement found, stress-free", "wanted": "its permittivity, soft modes and gap, as a capacitor's dielectric", "series": ["rutile TiO₂ with n times 1 W for Ti and 2 N for O, in the lowest arrangement found, stress-free: the share changes"], "method": "Plane-wave PAW DFT in VASP 6.6.1 (a patched build, r10), at 0 K and without spin, in a neutral periodic cell, Ti₁₅WO₃₀N₂. It has a cutoff of 600 eV, mostly the GW potentials, a correction for Pulay stress, and 8 k-points, moved a quarter of a step off Γ. The learned potential PET-MAD relaxed all 88 distinct arrangements of the added and missing atoms. It then searched for distortions from 222 shaken starts, and PBEsol relaxed its lowest 2 minima and went on from the lowest. The arrangements had two searches, of which the second and longer favoured symmetric ones, and replaced the first only if PBEsol put it 3 meV per formula unit lower. Each functional relaxed the atoms and the lattice itself, and went on downhill wherever a vibration at Γ was unstable, alone or with a strain, whose stiffness was taken from the learned potential. So only distortions with this cell's period were tried. Force constants are by central differences: along all 141 directions in PBEsol, and along the soft and polar ones (21 in r²SCAN+rVV10 and 22 in the LDA) in the others, with PBEsol's between the rest. Optical permittivities and Born charges are by perturbation theory, which VASP doesn't have for meta-GGAs. So each permittivity that is labelled r²SCAN+rVV10 has that functional's structure and forces, but PBEsol's optical part and Born charges on that structure. For fields of 1 MV/cm, the atoms are relaxed at fixed strain under the field's forces on their zero-field Born charges, with the symmetry that the field leaves. Gaps are on a finer mesh through Γ. A hybrid's is for the r²SCAN+rVV10 structure, as PBEsol's gap there plus the hybrid's change from it on a coarse mesh. The dielectric-dependent hybrid is PBE0 with its share of exact exchange set to 1 over PBEsol's mean optical permittivity there.", "definitions": "Permittivities are relative and at fixed strain, for one domain with classical ions at 0 K, and have no part from moving walls, hopping defects or carriers. a, b and c are the conventional axes of the ideal rutile structure, as this cell deforms them. Where it shears them, values along a, b and c are along the three perpendicular directions that lie nearest to them. A mean is a third of the trace. A numerical range is for every force constant being 0.1 eV/Å² stiffer or softer, and a permittivity is given as over a value where a direction that carries a dipole is too flat to resolve. The permittivity between two fields is the change in electric displacement over the change in field, each applied to the relaxed cell. An axis's soft mode is the lowest transverse vibration that gives at least a tenth of the ions' permittivity along it, or else the one that gives most. Where several give about a tenth, a slight change in the forces can change which that is. A negative frequency is an imaginary one. A polar distortion is one that allows a polarisation which the ions on their ideal sites wouldn't, and may be only a dopant's off-centring. Shifts are from the nearest ideal sites, less the anions' mean shift. Their polarisation has no part from the electrons, and includes that of the atoms that move around a dopant or vacancy, which isn't ferroelectricity. Space groups hold within 0.012 Å, and coordinations are Hoppe's effective ones. A cell's framework is the bonds of the cations on Ti's sites, up to 1.3 times each one's mean length. The cell counts as its phase while it keeps most of the ideal framework's bonds, gains few others, and keeps roughly its shape, so it may be tilted, distorted, or rebuilt around a dopant.", "known_errors": ["Against measurements, where the first method is judged by marks that were set beforehand. In these checks alone, a cell with any polar distortion counts as having a 1/ε of 0, since none of the measured crystals is ferroelectric.", "1/ε of rutile, anatase, SnO₂ and GeO₂ at room temperature, in r²SCAN+rVV10, PBEsol and the LDA: 7 values are off by a mean 27%, 31% and 21%, or with signs −23%, −31% and −19% (mark 20%). That misses.", "1/ε of rutile, titanates and BaZrO₃ under 50 K, in r²SCAN+rVV10, PBEsol and the LDA: 6 values are off by a mean 32%, 49% and 31%, or with signs −27%, −49% and −2.7% (mark 20%). That misses.", "1/ε between undoped oxides or their axes, in r²SCAN+rVV10, PBEsol and the LDA: 20 changes are off by 23%, 24% and 26% of their mean size (mark 50%); the sign is right in 20, 20 and 20 of 20 (mark 80%). That passes. Scored again afterwards, with each polar cell's own permittivity: 20 changes are off by 24%, 26% and 26% of their mean size; the sign is right in 20, 19 and 20 of 20.", "1/ε with doping or alloying, in rutile, perovskites and MgO, where Al in rutile has only a sign, in r²SCAN+rVV10, PBEsol and the LDA: 7 changes are off by 132%, 122% and 136% of their mean size (mark 50%); the sign is right in 8, 5 and 7 of 10 (mark 80%). That misses. Scored again afterwards, with each polar cell's own permittivity: 7 changes are off by 62%, 72% and 63% of their mean size; the sign is right in 8, 6 and 7 of 10.", "SrTiO₃'s permittivity between ±1 MV/cm at room temperature, from a fit that is probably extrapolated, and which of two directions in rutile a field lowers more, in r²SCAN+rVV10, PBEsol and the LDA: 1 value is off by 39%, 54% and 17%, or with signs 39%, 54% and 17% (mark 30%); the sign is right in 1, 1 and 1 of 1 (mark 100%). That misses.", "Undoped oxides' soft modes at room temperature, in r²SCAN+rVV10, PBEsol and the LDA: 11 values are off by a mean 17%, 27% and 15%, or with signs −14%, −27% and −9% (mark 15%). That misses.", "Undoped oxides' lattice constants at room temperature, in r²SCAN+rVV10, PBEsol and the LDA: 12 values are off by a mean 0.2%, 0.3% and 1.2%, or with signs −0.2%, −0.3% and −1.2% (mark 0.5%). That passes.", "Undoped oxides' optical permittivity, which for the first method is PBEsol's on its structure, in r²SCAN+rVV10, PBEsol and the LDA: 7 values are off by a mean 15%, 16% and 15%, or with signs 15%, 16% and 15% (mark 10%). That misses.", "Undoped oxides' gaps, mostly optical ones, in HSE06, the dielectric-dependent hybrid, r²SCAN+rVV10, PBEsol and the LDA: 18 values are off by a mean 8%, 6%, 29%, 42% and 40%, or with signs −2.6%, 3.0%, −29%, −42% and −40% (mark 10%); 11 changes are off by 38%, 20%, 38%, 48% and 43% of their mean size (mark 50%); the sign is right in 10, 11, 10, 9 and 10 of 11 (mark 80%). That passes.", "Undoped rutile TiO₂ is much too soft here. Its permittivity in r²SCAN+rVV10 is about 270 along a and 440 along c, against a measured 90 and 167 at room temperature, and 115 and 251 at 4 K (Samara and Peercy). So it probably turns polar too readily with strain or dopants. In PBEsol even the stress-free crystal distorts, by its vibration at (½, ½, ¼), which the real one doesn't.", "A ferroelectric cell's permittivity is that of one frozen domain. So a dopant or strain that makes it more polar can lower it here, and yet raise it at room temperature, by bringing the Curie point nearer. No such permittivity has a check against measurements.", "A finer k-mesh moved a soft mode's force constant by up to 0.1 eV/Å² in rutile, anatase and SrTiO₃, which is about 3% of a permittivity of 100, and 30% of one of 1,000. Equivalent axes can differ by as much. Four cases were repeated whole on finer meshes, which moved their gaps by under 1%.", "In the first 63 repeats in Quantum ESPRESSO, with other potentials, PBEsol's 1/ε differed by a median 3%. Soft crystals differed more: KTaO₃'s permittivity was about 330 here and 2,500 there, and BaO's 109 and 75.", "A doped cell is one arrangement, and not an average over them. So the arrangement, and the cell's shape, can decide the sign of a change, and of a trend with the share.", "The learned potential slightly favours polar forms. Of the first 135 cells that were searched again from another seed, two ended lower, by 1 and 4 meV per formula unit. "], "doubts": ["Some of these results are doubtful; see the notes after them."], "principal_static_permittivities": {"LDA": [162, 290, 310]}, "its_share_of_the_ions'_permittivity": {"LDA": [0.35, 0.35, 0.4]}, "gap_eV": {"LDA": 1.72, "HSE06": 3.17, "dielectric-dependent hybrid": 2.8}, "dielectric-dependent_hybrid's_share_of_exact_exchange": 0.123, "space_group": {"r²SCAN+rVV10": "Fmm2, whose arrangement is itself polar", "PBEsol": "Fmm2, whose arrangement is itself polar", "LDA": "Fmm2, whose arrangement is itself polar"}, "a_b_c_A": {"LDA": [4.567, 4.567, 2.928]}, "angles_deg": {"LDA": [90.0, 90.0, 90.2]}, "volume_per_formula_unit_A3": {"LDA": 30.54}, "polarisation_of_the_ions'_shifts_by_formal_charges_uC_per_cm2": {"LDA": 11.4}, "changes": {"from": "rutile TiO₂, stress-free", "the gap, in eV": {"LDA": -0.12, "HSE06": -0.23, "dielectric-dependent hybrid": -0.2, "methods_agree_on_the_sign": "yes"}}, "notes_on_the_results": {"doubts": ["In r²SCAN+rVV10 and PBEsol a vibration that carries a dipole is so soft that the static permittivity along b (the most polarisable axis in PBEsol) is uncertain by more than 20%.", "The functionals differ more than twofold on the static permittivity along b (the most polarisable axis in PBEsol).", "In r²SCAN+rVV10, PBEsol and the LDA the cell is polar, so its permittivity may be a frozen ferroelectric's, and far from that at room temperature."]}, "run_times": ["a search with the learned potential PET-MAD, 3 runs (48 atoms): 230 to 357 s each on 16 vCPUs (AMD EPYC, Intel Xeon).", "a search with the learned potential PET-MAD, 3 runs (48 atoms): 175 to 535 s each on 32 vCPUs (AMD EPYC, Intel Xeon).", "PBEsol relaxation in VASP, 13 runs (48 atoms): 118 to 758 s each on 32 vCPUs (AMD EPYC, Intel Xeon).", "PBEsol forces on displaced atoms in VASP, 15 runs (48 atoms): 1,374 to 2,726 s each on 32 vCPUs (AMD EPYC, Intel Xeon).", "r²SCAN+rVV10 relaxation in VASP, 4 runs (48 atoms): 513 to 2,509 s each on 32 vCPUs (AMD EPYC, Intel Xeon).", "PBEsol permittivity and Born charges by perturbation theory in VASP, 3 runs (48 atoms): 2,205 to 6,477 s each on 32 vCPUs (AMD EPYC, Intel Xeon).", "r²SCAN+rVV10 forces on displaced atoms in VASP, 14 runs (48 atoms): 785 to 1,965 s each on 32 vCPUs (AMD EPYC, Intel Xeon).", "r²SCAN+rVV10 relaxation under constant forces in VASP, 3 runs (48 atoms): 1,558 to 2,308 s each on 32 vCPUs (AMD EPYC, Intel Xeon).", "r²SCAN+rVV10 levels on a fine mesh in VASP (48 atoms): 1,650 s on 32 vCPUs (AMD EPYC).", "PBEsol relaxation under constant forces in VASP, 2 runs (48 atoms): 424 to 1,234 s each on 32 vCPUs (AMD EPYC).", "PBEsol levels on a fine mesh in VASP, 4 runs (48 atoms): 949 to 1,169 s each on 32 vCPUs (AMD EPYC).", "LDA relaxation in VASP, 3 runs (48 atoms): 341 to 913 s each on 32 vCPUs (AMD EPYC).", "LDA forces on displaced atoms in VASP, 8 runs (48 atoms): 217 to 2,216 s each on 32 vCPUs (AMD EPYC, Intel Xeon).", "LDA permittivity and Born charges by perturbation theory in VASP (48 atoms): 2,670 s on 32 vCPUs (AMD EPYC).", "LDA relaxation under constant forces in VASP (48 atoms): 1,012 s on 32 vCPUs (AMD EPYC).", "LDA levels on a fine mesh in VASP (48 atoms): 570 s on 32 vCPUs (Intel Xeon).", "HSE06 single point in VASP, 3 runs (48 atoms): 2,027 to 5,529 s each on 32 vCPUs (AMD EPYC).", "dielectric-dependent hybrid single point in VASP (48 atoms): 1,533 s on 32 vCPUs (AMD EPYC)."]}